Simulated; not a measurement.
{"kind": "the pinning of a ferroelectric domain wall by a point defect", "material": "PbTiO₃", "phase": "the tetragonal perovskite (P4mm), whose non-polar parent is cubic", "condition": "on its own relaxed lattice", "wall": "head-to-tail 90° wall on (101)", "defect": "a proton bound to O, with a charge of +1", "site": "at (0, 0.5, 0.5) of the non-polar parent's cell", "method": "Plane-wave PAW DFT at 0 K, with no applied field and no zero-point energy, in our DFT code, whose builds are named with the runs below. The main method is r²SCAN+rVV10, on whose forces the structures were relaxed. The periodic cell has 260 sites and two walls, and is 37 Å long. Its vectors are held at the clean cell's for each place. The defect repeats every 9.6 Å along the wall, one to 89 Å², and every energy is for that area. A uniform background balances its charge, with no correction. Its images make a charged sheet, whose field can attract a wall that is more polarisable than a domain. One wall was put at 7 places, 1.4 Å apart. At each, the defect began on its own site, wherever the switching had carried that, and its diffusion wasn't searched. Deep in a domain the defect lies 11.3 Å or more from either wall. Each time DFT relaxed it, the learned potential PET-MAD then relaxed 11 shaken copies, and DFT tried the lowest other forms that it found, and those from the wall's other places, if any. These walls slide easily, so each was held in place by one weighted sum of the polar shifts about it, with steps that PET-MAD proposed, and the barriers are read from those seven energies, which makes them lower bounds. At the lowest place the wall was then let go. The values in r²SCAN, PBEsol, LDA and HSE06 are single points on the main method's structures, which tend to agree better than separate relaxations would. In one test such points' barriers in the LDA and HSE06 changed by 15 mJ/m² with the cell's length, which is more than this wall's whole barrier, so those aren't given. Our DFT code's energies are on a shifted 2×2×1 k-mesh, at a cutoff of 540 eV (510 in HSE06). Its search for lower electronic states was on for each of those points, which were closed shells, without spin.", "numerical_checks": "For 55 cases in AlN, GaN and ZnO, a cell of 1.5 or 2 times the area, with longer columns, changed 54 bindings by 0.012 eV on average (7% of their mean size, and 0.15 eV at most, though some under 0.04 eV rose by half or more), and one by 0.22 eV, or 46% (GaN's N vacancy with a charge of +3, which took another form in the wider cell). But the barrier through the defect, less the clean wall's, fell in 46 of the 47 that have one, on average by about 100% of its mean size, and in nine enough to change its sign. For three defects in PbTiO₃, at 2.25 times the area, those two changes were 27% and 87%. For six at HfO₂'s Pbca wall, at twice the area, they were 7% and 104%, and for a charged vacancy the second changed sign. At another of HfO₂'s (010) walls three bindings fell by 8 to 38%, most for a charged vacancy that had held the wall partway through a step. So barriers, and such bindings, hold only for the cell that is named. Other walls of fluorites, and the niobates, hadn't been compared so. In 16 cases VASP's bindings on the same structures differed by 4% on average. Three times as many shaken copies changed none of 15 defects in AlN, HfO₂ and PbTiO₃ by over 1 meV, but shakes can miss a lower form altogether. Only fluorites can have had such starts, and the method says if they did. ", "series": ["The head-to-tail 90° wall on (101), in PbTiO₃, on its own relaxed lattice, with a defect at (0, 0.5, 0.5) of the non-polar parent's cell, in a supercell of 260 sites, changing the defect"], "lab_check": "No measured barrier or binding energy was found, nor any directly measured wall energy, so those are unchecked. The check on walls' widths was missed. In the main method PbTiO₃'s 90° wall has a width 2ξ of 3.5 Å, against 10 to 15 Å imaged at room temperature (65 to 77% less), and its energy of 70 mJ/m² is 40% above an estimate from those images (both as quoted in arXiv:cond-mat/0109257). Its 180° wall on SrTiO₃'s lattice goes from −90% to +90% in 1.4 cells, against 2 to 3 (arXiv:2209.01912). BaTiO₃'s 90° wall couldn't be compared, since its unstrained tetragonal phase is unstable at 0 K. PbTiO₃'s c/a is 1.086 in the main method and 1.167 in plain r²SCAN, against 1.064 at room temperature (2 and 10% more; doi:10.1107/S2052520616005114). Fe paired with an oxygen vacancy pins walls more than Nb does, as the hardening of PZT suggests (PMC5458888).", "doubts": ["Some of these results are doubtful; see the notes after them."], "frame": "The wall lies in the xy plane, with the domain A above it and B below, and a step moves it upwards, so that B grows. From the non-polar parent, A's cations are shifted against its anions towards +x, and B's towards −x, and at a 90° wall both towards +z as well. A row is a line of atoms along x.", "meanings": "The binding energy is how far the lowest of the wall's places lies below the defect deep in the domain that it prefers. It's about zero or negative for a defect that repels the wall. The highest climb is the largest rise from any place to a later one as the wall passes, where steps beyond those calculated are taken to have the clean barrier.", "binding_energy_eV": {"r²SCAN+rVV10": 0.089, "r²SCAN": 0.085, "PBEsol": 0.076, "LDA": 0.063, "HSE06": 0.061}, "energy_deep_in_B_less_that_deep_in_A_eV": {"r²SCAN+rVV10": 0.028, "r²SCAN": 0.03, "PBEsol": 0.016, "LDA": -0.021, "HSE06": 0.05}, "clean_wall's_barrier_eV": {"r²SCAN+rVV10": 0.043, "r²SCAN": 0.047, "PBEsol": 0.047}, "highest_climb_to_pass_the_defect_upwards_and_downwards_eV": {"r²SCAN+rVV10": [0.16, 0.132], "r²SCAN": [0.163, 0.132], "PBEsol": [0.138, 0.123]}, "as_the_wall_passes": {"states": ["defect deep in A", "wall 2.8 Å below the proton's anion", "wall 1.5 Å below the proton's anion", "wall 0.0 Å below the proton's anion", "wall 1.3 Å above the proton's anion", "wall 2.8 Å above the proton's anion", "wall 4.1 Å above the proton's anion", "wall 5.6 Å above the proton's anion", "defect deep in B"], "energies_eV": {"r²SCAN+rVV10": [0.0, 0.011, -0.051, -0.089, -0.028, -0.005, -0.003, 0.028], "r²SCAN": [0.0, 0.018, -0.047, -0.085, -0.022, -0.006, 0.026, -0.003, 0.03], "PBEsol": [0.0, 0.017, -0.046, -0.076, -0.015, -0.018, 0.017, -0.013, 0.016], "LDA": [0.0, 0.042, -0.084, -0.062, -0.057, -0.021], "HSE06": [0.0, 0.057, -0.061, -0.001, 0.007, 0.05]}}, "in_r²SCAN+rVV10": {"clean_wall_energy_mJ_per_m2": 69, "single_domain": {"lattice_Å": {"a": 3.875, "c": 4.21}, "change_of_polarisation_as_the_wall_passes_by_Berry_phases_µC_per_cm2": 142.2}, "deep_in_A": {"a proton bound to O": {"distances_to_the_nearest_counter_ions_Å": [0.97, 2.23], "Bader_charge": 0.54}, "furthest_move_of_a_host_atom": "Pb, by 0.22 Å"}, "deep_in_B": {"a proton bound to O": {"distances_to_the_nearest_counter_ions_Å": [0.97, 2.15], "Bader_charge": 0.54}, "furthest_move_of_a_host_atom": "Ti, by 0.36 Å"}, "at_the_lowest_of_the_wall's_places": {"a proton bound to O": {"distances_to_the_nearest_counter_ions_Å": [0.97, 2.21], "Bader_charge": 0.55}, "furthest_move_of_a_host_atom": "Ti, by 0.34 Å"}}, "from_the_last_filled_level_to_the_first_empty_one_on_the_k-mesh_deep_in_A_deep_in_B_and_at_the_lowest_place_eV": {"r²SCAN+rVV10": [2.33, 2.31, 2.36], "HSE06": [3.22, 3.2, 3.25], "with_the_walls_and_no_defect": {"r²SCAN+rVV10": 2.36, "HSE06": 3.27}}, "structure_in_r²SCAN+rVV10": {"about": "The atoms within 3.9 Å of the defect at the lowest of the wall's places, in Å from it.", "atoms": ["H 0.000 0.000 0.000", "O -0.097 -0.959 -0.103", "O -1.602 0.869 1.251", "O 1.365 0.878 -1.560", "Ti 1.431 -1.101 -1.476", "Ti -1.501 -1.065 1.595", "Pb -1.937 0.914 -1.321", "Pb 1.603 0.928 1.745", "O -0.167 2.827 -0.106", "O -0.142 -1.058 2.746", "O 2.748 -1.067 -0.189", "O 0.039 -1.050 -3.021", "O -3.028 -1.054 -0.164", "Ti 1.198 2.780 -1.303", "Ti -1.445 2.778 1.537", "O -1.574 -2.971 1.238", "O 1.312 -2.979 -1.552", "Pb -1.830 -2.980 -1.229", "Pb 1.515 -2.975 1.663"]}, "notes_on_the_results": {"doubts": ["The potential steps by 0.14 V at the wall, and the periodic cell distorts that, which can move this charged defect's energies by about 0.07 eV."]}, "run_times": ["r²SCAN+rVV10 relaxation of the unit cell in our DFT code, with starts or steps proposed by the learned potential PET-MAD, and its Berry phases (5 atoms): 31 s on 8 vCPUs (AMD EPYC).", "r²SCAN+rVV10 relaxations and elastic bands of a clean wall in our DFT code, with starts or steps proposed by the learned potential PET-MAD (65 atoms): 1,743 s on 8 vCPUs (AMD EPYC).", "r²SCAN+rVV10 single points in our DFT code, with a search for lower electronic states (65 atoms): 338 s on 8 vCPUs (AMD EPYC).", "r²SCAN+rVV10 relaxations of the clean wall in the defect's cell, in our DFT code, with starts or steps proposed by the learned potential PET-MAD (260 atoms): 1,475 s on 32 vCPUs (AMD EPYC).", "r²SCAN+rVV10 relaxations of the defect with the wall at one place, in our DFT code, with starts or steps proposed by the learned potential PET-MAD, 10 runs (261 atoms): 139 to 3,535 s each on 16 vCPUs (AMD EPYC, Intel Xeon, Intel Xeon 6975P-C).", "r²SCAN+rVV10 relaxations in our DFT code, where the defect's forms at the wall's places differed, from each other's (261 atoms): 22,077 s on 16 vCPUs (AMD EPYC 9755).", "r²SCAN+rVV10 single points in our DFT code, with a search for lower electronic states, 2 runs (260 to 261 atoms): 1,454 to 6,028 s each on 16 vCPUs (AMD EPYC, Intel Xeon).", "r²SCAN single points in our DFT code, with a search for lower electronic states, 2 runs (260 to 261 atoms): 1,357 to 4,890 s each on 16 vCPUs (AMD EPYC, Intel Xeon).", "PBEsol single points in our DFT code, with a search for lower electronic states, 2 runs (260 to 261 atoms): 357 to 808 s each on 16 vCPUs (AMD EPYC).", "LDA single points in our DFT code, with a search for lower electronic states, 2 runs (260 to 261 atoms): 306 to 822 s each on 16 vCPUs (AMD EPYC).", "HSE06 single points in our DFT code, with a search for lower electronic states (260 atoms): 188 s on one H200.", "HSE06 single points in our DFT code, with a search for lower electronic states (261 atoms): 378 s on one H100."]}